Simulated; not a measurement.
{"formula": "Rb3AgNp2S6", "space_group": "C2/m", "property": "refractive index and optical absorption", "method": {"name": "r²SCAN+rVV10 by independent particles, moved to HSE06's gap, without excitons, local fields, phonons or spin–orbit coupling", "program": "dft", "known_error": "We have no test on magnets, and in our tests on 54 other crystals with direct gaps over 1.2 eV, it missed the refractive index measured below the gap by 3% on average."}, "notes": ["Spin–orbit coupling, which is left out, splits a partly filled f shell, and may change the gap and this spectrum markedly.", "The onsets share the error of HSE06's gap. We have no test on such magnets, and in our tests on four magnetic dioxides of actinides HSE06 missed the measured gap by 0.3 eV on average.", "The remaining notes are on the crystal's structure and ground state.", "A partly filled 5f shell has several states in r²SCAN, and a calculation can end in one that is up to 0.1 eV per atom above the lowest, with another gap and another ranking of the magnetic orders.", "The ground state's moments on neptunium are the spins alone, without the orbital moments that spin–orbit coupling brings. The real moments on neptunium, and their order, may be quite different, or they may vanish.", "r²SCAN puts the filled 5f levels of neptunium too high and the empty ones too low, so the real gap may be much wider than r²SCAN's.", "With spin–orbit coupling a gap in r²SCAN+rVV10 is usually too narrow, so it needn't be nearer the real one than the gap without.", "r²SCAN+rVV10 can choose the wrong magnetic order, or give one to a crystal that really has none."], "caution": "Some of these results are doubtful; see the notes after them.", "values": {"refractive_index_at_long_wavelengths": 2.29, "electronic_permittivity": 5.23, "refractive_index_at_589_nm": 2.75, "refractive_index_at_589_nm_by_polarisation": {"perpendicular to the ab plane": 2.25, "at 26° from a": 2.68, "at 26° from b": 3.25}, "birefringence_at_long_wavelengths": 0.228, "birefringence_at_589_nm": 0.995, "abbe_number": null, "onset_of_direct_absorption_at_1_per_μm_eV": 2.11, "onset_above_band_gap_eV": 0.01, "onset_of_direct_absorption_at_10_per_μm_eV": 2.53, "direct_absorption_at_589_nm_per_μm": 0, "efficiency_of_an_ideal_solar_cell_0.5_μm_thick_by_direct_absorption_percent": 19.6}, "structure": {"cell": {"a": 7.002, "b": 12.175, "c": 7.929, "beta": 106.74}, "sites": [["Rb", "2a", 0, 0, 0], ["Rb", "4g", 0, 0.3451, 0], ["Ag", "2d", 0, 0.5, 0.5], ["Np", "4h", 0, 0.1675, 0.5], ["S", "4i", 0.2135, 0, 0.6898], ["S", "8j", 0.2433, 0.322, 0.6986]], "relaxed_in": "r²SCAN+rVV10", "starting_structure": "a calculated one from the Alexandria database"}, "ground_state": {"method": "r²SCAN+rVV10", "program": "dft", "energy_above_hull_meV_per_atom": 41, "magnetic_order": "antiferromagnetic"}, "notes_on_the_results": {"notes": ["Every transition is moved up by 1.09 eV, which makes the least direct gap 2.11 eV, as in HSE06. That is also its band gap.", "The transition across r²SCAN+rVV10's least direct gap is weak: its Kane energy 2|p|²/m is 0.02 eV, as a mean over polarisations. No transition at that point up to 3.0 eV higher has a mean Kane energy of 1 eV.", "Some polarisation reaches 1 per μm at 2.11 eV, and at 2.45 eV all of them do, a spread of 0.33 eV. The first polarisation lies at 23° from b and the last nearly perpendicular to the ab plane, 85° apart.", "Up to 9 eV, the mean ε₂, smoothed by 0.1 eV, has peaks of 1.0 at 2.2 eV, 2.1 at 2.6 eV, 4.1 at 4.7 eV and 5.5 at 5.9 eV.", "The mean index rises by 0.2436 from 656 to 486 nm, for an Abbe number of 7.2, which doesn't count, since the crystal absorbs at or near those wavelengths.", "Sunlight (AM1.5G) offers 12.3 mA/cm² above the band gap of 2.11 eV, of which a film 500 nm thick on a mirror, with no reflection at its front, absorbs 11.8. With only the radiative loss of a perfect absorber with that gap, a film's efficiency would be 19.6%. That is as uncertain as the absorption near the edge.", "The shift exceeds the gap that it corrects, so the strength of the absorption near the edge is uncertain. Where that absorption is strong, the index is uncertain too, even at long wavelengths. In a magnet one shift for all transitions is crude, and those within an ion's own shell, which colour many such crystals, are missing. With Np, spin–orbit coupling could lower the edge by anything from almost nothing to about 1.2 eV, and no value from this spectrum is corrected for that. If p, d or f levels of Np form a band edge, spin–orbit coupling mixes them, which can brighten a weak or forbidden transition, though not one that parity forbids, and can shrink the spread between polarisations. r²SCAN+rVV10 misplaces the f levels of Np, so the transitions from or to them are unreliable."]}, "run_times": {"this_property": ["HSE06 single point with band energies, 2 runs (24 atoms, 12 k-points, bands at 9 k-points, spin-polarised): 13 to 20 min each on 32 vCPUs.", "PBEsol+U single point, 2 runs (24 atoms, 4 k-points, spin-polarised): 8 to 89 s each on 4 vCPUs (AMD EPYC).", "PBEsol+U search for the lowest filling of the orbitals (24 atoms, 4 k-points, spin-polarised, light settings): 72 s on 4 vCPUs (AMD EPYC).", "r²SCAN+rVV10 single point with independent-particle optics, with its SCF unconverged, 2 runs (24 atoms, 72 k-points, spin-polarised): 9.7 min (1 k-point for the optics, 85 empty bands) and 13 min (164 empty bands) on 16 vCPUs (Intel Xeon).", "r²SCAN+rVV10 single point with independent-particle optics, 2 runs (24 atoms, 72 k-points, spin-polarised): 11 min (1 k-point for the optics, 85 empty bands) and 53 min (164 empty bands, k·p interpolation between the k-points) on 32 vCPUs (Intel Xeon).", "Together these used 58 vCPU-hours."]}}